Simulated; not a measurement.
{"formula": "ZnS2O6·6H2O", "space_group": "P-1", "property": "effective masses", "method": {"name": "r²SCAN+rVV10 without spin–orbit coupling or phonons, as the bare bands' conductivity masses, averaged over each edge's carriers at 300 K", "program": "The DFT code and BoltzTraP2 26.3.1"}, "notes": ["A carrier's mass is the harmonic mean over directions.", "The distance to the next band is the least at one k-point, among the states within 0.1 eV of the edge.", "Coordinates of k are in the reciprocal axes of the conventional cell.", "The remaining notes are on the crystal's structure and ground state.", "In a crystal of molecules, the gap in r²SCAN+rVV10 was typically 35 to 45% narrower than by G₀W₀ in our tests."], "caution": "Some of these results are doubtful; see the notes after them.", "values": {"electron_mass_mₑ": 0.94, "electron_masses_by_direction_mₑ": {"at 4° from the normal to the bc plane": 0.7, "at 14° from the normal to the ac plane": 0.74, "at 10° from c": 2.5}, "electron_density_of_states_mass_mₑ": 1.6, "effective_density_of_conduction_states_at_300_K_per_cm3": 5.1e+19, "conduction_bottom_at": "near k = (0.02, 0.12, −0.25)", "distance_to_the_next_conduction_band_eV": 0.64, "hole_mass_mₑ": 8.9, "hole_masses_by_direction_mₑ": {"at 4° from a": 4.8, "at 12° from b": 9.6, "at 10° from the normal to the ab plane": 44}, "hole_density_of_states_mass_mₑ": 12, "effective_density_of_valence_states_at_300_K_per_cm3": 1.1e+21, "valence_top_at": "near k = (0.46, 0.43, −0.23)", "distance_to_the_next_valence_band_eV": 0.11}, "structure": {"cell": {"a": 6.299, "b": 6.761, "c": 6.663, "alpha": 101.69, "beta": 94.69, "gamma": 95.03}, "sites": [["Zn", "1a", 0, 0, 0], ["H", "2i", 0.193, 0.0797, 0.3963], ["H", "2i", 0.075, 0.4121, 0.1733], ["H", "2i", 0.1709, 0.6652, 0.8416], ["H", "2i", 0.1919, 0.8467, 0.301], ["H", "2i", 0.2977, 0.1402, 0.8044], ["H", "2i", 0.4017, 0.1561, 0.0277], ["S", "2i", 0.4943, 0.4539, 0.6453], ["O", "2i", 0.0354, 0.6956, 0.8952], ["O", "2i", 0.1229, 0.9679, 0.2899], ["O", "2i", 0.292, 0.6022, 0.3065], ["O", "2i", 0.3031, 0.0696, 0.9183], ["O", "2i", 0.3248, 0.285, 0.6048], ["O", "2i", 0.4421, 0.6334, 0.7871]], "relaxed_in": "r²SCAN+rVV10", "starting_structure": "a measured one from the Crystallography Open Database"}, "ground_state": {"method": "r²SCAN+rVV10", "program": "dft", "energy_above_hull_meV_per_atom": 34, "magnetic_order": "none"}, "notes_on_the_results": {"notes": ["HSE06 puts the valence top at zone-boundary point k = (0, 0.5, −0.5), so the holes' masses may differ from these."], "on_the_method": {"known_error": "We have no test on crystals of molecules or on bands as narrow as its holes', whose masses depend strongly on the functional, and whose real carriers often hop as small polarons."}}, "run_times": {"this_property": ["r²SCAN+rVV10 single point with band energies, 6 runs (27 atoms, 36 k-points): from 3 s (bands at 2 k-points) to 29 s (bands at 264 k-points) on 16 vCPUs, summing to 85 s.", "BoltzTraP2, band interpolation and Boltzmann transport (27 atoms, 5 bands, 618 irreducible k-points): 7 s on 4 vCPUs (Intel Xeon).", "Together these used 23 vCPU-minutes."]}}